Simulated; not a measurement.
{"formula": "Sc3Pd7Si4", "space_group": "C2/m", "property": "electric field gradients and quadrupole couplings", "method": {"name": "r²SCAN", "program": "our DFT code", "known_error": "In our tests on 74 crystals, 83 quadrupole couplings of various elements lay typically 10% from the measured ones, and within 25% four times in five, though small ones can be far off."}, "notes": ["The gradients are for atoms at rest. Vzz is the tensor's principal value of largest size. A coupling is the size of eQVzz/h, for the isotope's tabulated quadrupole moment Q (Stone, IAEA, INDC(NDS)-0833, 2021). A site's number counts its element's sites in the structure's order."], "caution": "Some of these results are doubtful; see the notes after them.", "structure": {"cell": {"a": 15.022, "b": 3.91, "c": 9.134, "beta": 124.41}, "sites": [["Sc", "2a", 0, 0, 0], ["Sc", "4i", 0.3258, 0, 0.3285], ["Pd", "2c", 0, 0, 0.5], ["Pd", "4i", 0.1699, 0, 0.4242], ["Pd", "4i", 0.3063, 0, 0.9649], ["Pd", "4i", 0.4909, 0, 0.7227], ["Si", "4i", 0.1102, 0, 0.8261], ["Si", "4i", 0.3336, 0, 0.7337]], "relaxed_in": "r²SCAN", "starting_structure": "a calculated one from the Alexandria database"}, "values": {"sites": {"Sc1": {"Vzz_1e21_V_per_m2": -2.51, "asymmetry": 0.38, "Vzz_axis": "along c", "isotope": "45Sc", "quadrupole_coupling_size_MHz": 13.4, "highest_NQR_line_MHz": 2.82}, "Sc2": {"Vzz_1e21_V_per_m2": 1.31, "asymmetry": 0.19, "Vzz_axis": "towards a neighbouring Pd", "isotope": "45Sc", "quadrupole_coupling_size_MHz": 6.97, "highest_NQR_line_MHz": 1.49}, "Pd1": {"Vzz_1e21_V_per_m2": -6.52, "asymmetry": 0.04, "isotope": "105Pd", "quadrupole_coupling_size_MHz": 104, "highest_NQR_line_MHz": 31.2}, "Pd2": {"Vzz_1e21_V_per_m2": 1.95, "asymmetry": 0.5, "isotope": "105Pd", "quadrupole_coupling_size_MHz": 31.2, "highest_NQR_line_MHz": 8.95}, "Pd3": {"Vzz_1e21_V_per_m2": -4.01, "asymmetry": 0.31, "isotope": "105Pd", "quadrupole_coupling_size_MHz": 64.0, "highest_NQR_line_MHz": 18.8}, "Pd4": {"Vzz_1e21_V_per_m2": -2.95, "asymmetry": 0.4, "isotope": "105Pd", "quadrupole_coupling_size_MHz": 47.1, "highest_NQR_line_MHz": 13.7}, "Si1": {"Vzz_1e21_V_per_m2": 1.05, "asymmetry": 0.57}, "Si2": {"Vzz_1e21_V_per_m2": 1.59, "asymmetry": 0.91}}}, "ground_state": {"method": "r²SCAN", "program": "our DFT code", "energy_above_hull_meV_per_atom": 17, "magnetic_order": "none"}, "notes_on_the_results": {"notes": ["The gradient at Pd1, Pd2, Pd3 and Pd4 is what is left of large parts that cancel. In our repeats of gradients over 0.3 × 10²¹ V/m² that passed our other checks, our DFT code's and VASP's sizes differed by over a quarter at 3 of 36 sites of Pd and 12 of 55 of Pt.", "At Pd1, Pd2, Pd3, Pd4, Si1 and Si2, a coarser mesh of k-points may change the gradient by up to a quarter, or by 0.04 × 10²¹ V/m² where it is small.", "Where the asymmetry is near 1, Vzz's sign and axis say little."]}, "run_times": {"this_property": ["Our DFT code, r²SCAN single point with electric field gradients, 2 runs (14 atoms): 16 s (432 k-points) and 33 s (960 k-points) on 16 vCPUs (AMD EPYC)."]}}